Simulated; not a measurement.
{"formula": "MnPt4Cu3", "space_group": "I4/mmm", "property": "altermagnetism and spin splitting", "method": {"name": "r²SCAN", "program": "dft", "known_error": "Its classing of a given order agreed with a second analysis for all 137 antiferromagnets in our tests, so it is as sure as the calculated order and structure."}, "notes": ["In the calculated order, spins are opposed in half of the Mn–Mn pairs at 3.92 Å and in all at 5.54 Å. The real crystal's pattern can be another.", "The values leave out spin–orbit coupling.", "The remaining notes are on the crystal's structure and ground state.", "r²SCAN can give a metal moments that are too large, or that the real one lacks, and can choose the wrong order."], "values": {"is_altermagnet": false, "largest_spin_moment_within_a_sphere_μB": 3.95}, "structure": {"cell": {"a": 3.916, "c": 14.359}, "sites": [["Mn", "2a", 0, 0, 0], ["Pt", "8g", 0, 0.5, 0.1262], ["Cu", "2b", 0, 0, 0.5], ["Cu", "4e", 0, 0, 0.2506]], "relaxed_in": "r²SCAN", "starting_structure": "a calculated one from the Alexandria database"}, "ground_state": {"method": "r²SCAN", "program": "dft", "energy_above_hull_meV_per_atom": 7, "magnetic_order": "antiferromagnetic"}, "notes_on_the_results": {"notes": ["It isn't an altermagnet, since a translation takes one spin's atoms to the other's, which makes the two spins' bands the same at every k-point. None of the orders that were searched is one."]}}